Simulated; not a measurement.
{"formula": "Cs2KLaCl6", "space_group": "P2_1/c", "property": "Bader charges", "method": {"name": "r²SCAN+rVV10, with Bader's analysis of the density", "program": "our DFT code", "known_error": "In our tests on over 100 crystals, our DFT code's and VASP's mean charges of an element differed by 0.01 e in the median, and by about 0.3 e at most, in perchlorates, where our DFT code's match a calculation with all the electrons."}, "notes": ["A Bader charge is not an oxidation state: in a salt it's usually smaller, and in an alloy it also counts how the atoms share the space.", "Our own script averages the atoms' charges, and gives any maximum of the density on a bond between two like atoms of a non-metal or metalloid to those atoms.", "The remaining notes are on the crystal's structure and ground state.", "The gap of a halide in r²SCAN+rVV10 is typically 25 to 35% too narrow, by our tests."], "structure": {"cell": {"a": 7.744, "b": 8.177, "c": 13.631, "beta": 124.06}, "sites": [["Cs", "4e", 0.2304, 0.0631, 0.7505], ["K", "2a", 0, 0, 0], ["La", "2d", 0.5, 0, 0.5], ["Cl", "4e", 0.1664, 0.1867, 0.4609], ["Cl", "4e", 0.2745, 0.7135, 0.4588], ["Cl", "4e", 0.339, 0.0189, 0.2602]], "relaxed_in": "r²SCAN+rVV10", "starting_structure": "a calculated one from the Alexandria database"}, "values": {"mean_charges_e": {"Cs": 0.88, "K": 0.85, "La": 2.11, "Cl": -0.79}, "mean_basin_volumes_Å3": {"Cs": 40.1, "K": 20.4, "La": 20.5, "Cl": 38.1}}, "ground_state": {"method": "r²SCAN+rVV10", "program": "our DFT code", "energy_above_hull_meV_per_atom": 26, "magnetic_order": "none"}, "notes_on_the_results": {"notes": ["The basins leave out 2% of the cell, where the density is under 0.001 electrons per bohr³."]}, "run_times": {"this_property": ["Our DFT code, r²SCAN+rVV10 single point with Bader charges (20 atoms, 60 k-points): 23 s on 16 vCPUs (Intel Xeon)."]}}